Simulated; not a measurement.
{"formula": "BaV3O8", "space_group": "P-1", "property": "a calculation that gave no result", "of": {"calculation": "magnetocrystalline anisotropy", "settings": {"functional": "r2SCAN", "self-consistent": false}}, "method": {"name": "magnetocrystalline anisotropy, for the crystal as relaxed in r²SCAN+U (U = 1 eV on V)", "program": "dft"}, "notes": ["The remaining notes are on the crystal's structure and ground state.", "r²SCAN+U can choose the wrong magnetic order, or give one to a crystal that really has none.", "A U can give moments to a compound with one d electron that really has none, as it does the metal SrVO₃, and VO₂, whose ions really pair.", "With a U, an order of the d orbitals can distort a crystal far more than it really does."], "caution": "The crystal's structure or ground state is in some doubt; see the notes after the results.", "structure": {"cell": {"a": 5.028, "b": 5.046, "c": 7.808, "alpha": 89.72, "beta": 71.23, "gamma": 60.32}, "sites": [["Ba", "1a", 0, 0, 0], ["V", "1g", 0, 0.5, 0.5], ["V", "2i", 0.4769, 0.7651, 0.2842], ["O", "2i", 0.1216, 0.758, 0.3437], ["O", "2i", 0.2156, 0.5245, 0.6477], ["O", "2i", 0.3642, 0.3169, 0.9441], ["O", "2i", 0.4076, 0.1292, 0.3394]], "relaxed_in": "r²SCAN+U (U = 1 eV on V)", "starting_structure": "a calculated one from the Alexandria database"}, "ground_state": {"method": "r²SCAN+U", "program": "dft", "energy_above_hull_meV_per_atom": 54, "magnetic_order": "ferromagnetic", "kind_of_order_is_decided_in_this_method": false}, "notes_on_the_results": {"notes": ["The anisotropy is not settled, since second variation couldn't be solved, and self-consistent runs alone aren't made for an order of so low a symmetry. The finest k-mesh has 108 points, with a smearing of 0.05 eV.", "The remaining notes are on the crystal's structure and ground state.", "The crystal's relaxation began in space group R-3 with 12 atoms in the primitive cell, and didn't keep that symmetry.", "The crystal lies 54 meV per atom above another structure of this formula, one from the Materials Project in space group P2_1/m.", "The magnetic order is undecided, since the lowest states are too close to rank with confidence."]}, "run_times": {"this_calculation": ["r²SCAN single point with force-theorem magnetic anisotropy, stopped by an error (12 atoms, 75 k-points, spin-polarised): 16 s on 16 vCPUs (AMD EPYC).", "r²SCAN single point (12 atoms, 75 k-points, spin-polarised): 29 s on 4 vCPUs (AMD EPYC).", "r²SCAN single point (12 atoms, 108 k-points, spin-polarised): 18 s on 16 vCPUs (AMD EPYC).", "pymatgen, Ewald sums of magnetic dipoles: 1 s on 4 vCPUs (Intel Xeon).", "Together these used 11 vCPU-minutes."]}}